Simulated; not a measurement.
{"formula": "Ba3CaRu2O9", "space_group": "P-3m1", "property": "lattice thermal conductivity", "of": {"temperature_K": 300}, "method": {"name": "the phonons' Boltzmann equation with three-phonon, four-phonon and isotope scattering but none by spins, and wave-like tunnelling between branches, on forces from r²SCAN", "program": "The DFT code, phono3py 4.13 and FourPhonon 1.3, with our own scripts for the force constants", "known_error": "In our test of r²SCAN near 300 K on 44 crystals that are bonded in three dimensions, it lay typically 13% above single crystals' measured values and 50% above polycrystals', and one in ten was off by a factor of 2. None of those was a metal or a magnet, or held hydrogen."}, "notes": ["The crystal is taken as perfectly ordered, and any mixing of its elements on one kind of site, as in a solid solution, would usually lower the conductivity, and greatly if their masses differ widely.", "The conductivity is a mean over directions, for the perfect lattice as it is at 0 K, whether or not that survives to this temperature.", "The force constants were fitted to the forces in 84 randomly displaced supercells, with Born charges found by perturbation theory with PBEsol+U, on the crystal as relaxed in that, with a U of 3.5 eV on Ru.", "The forces are those of the antiferromagnetic state that was calculated, at 0 K. Heat that the spins carry is left out, and so is their scattering of phonons. That scattering would lower the lattice's part, above all where the spins are disordered. In our test at 300 K, MnF₂, MnO and MnTe, and NiO and Fe₂O₃ with a U, came out at 0.7 to 1.4 times their measured conductivities, but Cr₂O₃ at 3.4 times.", "The strongest bonds set the cubic forces' share, which says little of a loosely held atom.", "The carriers' medians are weighted by the heat that each mode carries, and that of the free path needn't be the product of the other two. These medians follow whichever modes still carry the heat, so more scattering can raise them.", "Branches are counted from the lowest at each wavevector.", "The phonons' mesh has 567 wavevectors, and a listed mode's share of the heat is that of all its equivalent wavevectors together. The modes nearest Γ also stand for the longer waves that the mesh misses, so their shares, and those of the lowest frequencies, depend on the mesh.", "Tunnelling between branches is in the conductivity, and is left out of the shares of the heat and of the medians.", "The grains' walls are taken to scatter every phonon. The values by axis within one grain have the bulk crystal's tunnelling.", "An element's sites are numbered in the order in which the structure lists them.", "The heat capacity and the diffusivity too are the vibrations' alone.", "Wavevectors q are in the reciprocal axes of the conventional cell.", "The remaining notes are on the crystal's structure and ground state.", "r²SCAN can choose the wrong magnetic order, or give one to a crystal that really has none."], "caution": "The crystal's structure or ground state is in some doubt; see the notes after the results.", "values": {"conductivity_W_per_m_K": 4.1, "conductivity_by_axis_W_per_m_K": {"a": 4.3, "b": 4.3, "c": 3.7}, "isotopically_pure_conductivity_W_per_m_K": 4.2, "conductivity_in_100_nm_grains_W_per_m_K": 3.0, "conductivity_by_axis_within_one_100_nm_grain_W_per_m_K": {"a": 3.1, "b": 3.1, "c": 2.6}, "frequency_below_which_heat_is_carried_in_100_nm_grains_cm-1": {"50%": 79, "90%": 285}, "percent_of_heat_by_the_lowest_three_branches_in_100_nm_grains": 54, "lattice_thermal_diffusivity_mm2_per_s": 1.7, "isochoric_heat_capacity_MJ_per_m3_K": 2.41, "heat_carriers": {"median_free_path_nm": 31, "median_speed_km_per_s": 2.8, "median_lifetime_ps": 9.6, "percent_of_heat_capacity_that_carries_half_the_heat": 0.71}, "frequency_below_which_heat_is_carried_cm-1": {"50%": 58, "90%": 220}, "percent_of_heat_by_frequency_cm-1": {"0 to 50": 40, "50 to 100": 31, "100 to 150": 10, "150 to 200": 8, "200 to 250": 2, "250 to 300": 3, "300 to 350": 2, "over 350": 4}, "percent_of_heat_by_branch": {"1": 20, "2": 21, "3": 26, "4": 1, "5": 1, "6": 1, "7 to 45": 29}, "modes_that_carry_the_most_heat": [{"branch": 3, "at": "q = (1/9, 0, 0)", "equivalent_wavevectors": 6, "frequency_cm-1": 44, "speed_km_per_s": 5.7, "lifetime_ps": 30, "percent_of_heat": 9.9}, {"branch": 2, "at": "q = (1/9, 0, 0)", "equivalent_wavevectors": 6, "frequency_cm-1": 26, "speed_km_per_s": 3.4, "lifetime_ps": 35, "percent_of_heat": 4.2}, {"branch": 3, "at": "q = (0, 1/9, 1/7)", "equivalent_wavevectors": 6, "frequency_cm-1": 58, "speed_km_per_s": 5.1, "lifetime_ps": 15, "percent_of_heat": 3.4}, {"branch": 1, "at": "q = (1/9, 0, 0)", "equivalent_wavevectors": 6, "frequency_cm-1": 26, "speed_km_per_s": 3.4, "lifetime_ps": 28, "percent_of_heat": 3.3}, {"branch": 3, "at": "q = (1/9, 0, 1/7)", "equivalent_wavevectors": 6, "frequency_cm-1": 57, "speed_km_per_s": 5.1, "lifetime_ps": 15, "percent_of_heat": 3.2}, {"branch": 3, "at": "q = (0, 0, 1/7)", "equivalent_wavevectors": 2, "frequency_cm-1": 38, "speed_km_per_s": 5.4, "lifetime_ps": 33, "percent_of_heat": 3.2}, {"branch": 2, "at": "q = (1/9, 0, 1/7)", "equivalent_wavevectors": 6, "frequency_cm-1": 36, "speed_km_per_s": 3.3, "lifetime_ps": 24, "percent_of_heat": 2.2}, {"branch": 1, "at": "q = (1/9, 0, 1/7)", "equivalent_wavevectors": 6, "frequency_cm-1": 32, "speed_km_per_s": 3.1, "lifetime_ps": 24, "percent_of_heat": 2.0}], "heat_capacity_weighted_anharmonic_linewidth_percent_of_frequency": 1.9, "cubic_forces_at_classical_thermal_displacements_percent_of_harmonic": 15, "four_phonon_percent_of_heat_carrying_phonons_scattering": 9, "tunnelling_percent_of_conductivity": 8}, "structure": {"cell": {"a": 5.814, "c": 7.162}, "sites": [["Ba", "1a", 0, 0, 0], ["Ba", "2d", "1/3", "2/3", 0.3287], ["Ca", "1b", 0, 0, 0.5], ["Ru", "2d", "1/3", "2/3", 0.838], ["O", "3e", 0.5, 0, 0], ["O", "6i", 0.1794, 0.8206, 0.687]], "relaxed_in": "r²SCAN", "starting_structure": "a calculated one from the Materials Project"}, "ground_state": {"method": "r²SCAN", "program": "dft", "energy_above_hull_meV_per_atom": 0, "magnetic_order": "antiferromagnetic"}, "notes_on_the_results": {"notes": ["The conductivity would be 10% higher without four-phonon scattering, and unchanged in the relaxation-time approximation.", "Our own correction for the longest sound waves, which phono3py's mesh samples poorly, gives 14% of the conductivity.", "Tunnelling isn't calculated again for the mean values without four-phonon scattering, with one isotope of each element and in grains, but is held at 0.33 W/(m K).", "By the fitted force constants, the lowest optical mode at Γ is 94 cm⁻¹, moving the atoms mostly along c, with 97% of its kinetic energy on Ba (97% on Ba2); and the lowest mode of the waves that double the cell, at A, is 69 cm⁻¹, moving the atoms mostly perpendicular to c, with 69% of its kinetic energy on Ba (46% on Ba1 and 22% on Ba2), 18% on Ru and 13% on O (11% on O2).", "A separate calculation of its harmonic spectrum, by frozen waves, found no imaginary mode at its own wavevectors.", "The remaining notes are on the crystal's structure and ground state.", "Without a U, the gap in r²SCAN of a compound with moments on an open d shell can be several times too narrow.", "The ground state leaves out spin–orbit coupling, which is strong on Ru, and can change or remove the moments, and with them the order and any gap."]}, "run_times": {"this_property": ["Drawing of randomly displaced supercells: 1 s on 4 vCPUs (Intel Xeon).", "r²SCAN single point, 88 runs (spin-polarised): from 13 s (45 atoms, 2×2×2 k-mesh) to 76 s (75 atoms, 18 k-points) on 16 vCPUs (AMD EPYC), summing to 43 min.", "PBEsol+U single point, 2 runs (15 atoms, spin-polarised): 15 s (4×4×4 k-mesh) and 30 s (243 k-points) on 4 vCPUs (AMD EPYC).", "PBEsol+U relaxation (15 atoms, 4×4×4 k-mesh, spin-polarised, 6 steps): 27 s on 4 vCPUs (AMD EPYC).", "PBEsol+U single point with band energies (15 atoms, 243 k-points, bands at 40 k-points, spin-polarised): 14 s on 16 vCPUs (AMD EPYC).", "PBEsol+U single point with band energies (15 atoms, 243 k-points, bands at 13 k-points, spin-polarised): 33 s on 4 vCPUs (AMD EPYC).", "PBEsol+U DFPT permittivity and Born charges with their ground state (15 atoms, 144 k-points, 144-point k-mesh for the field's response in a reduced basis, spin-polarised): 2.7 min on 16 vCPUs (AMD EPYC).", "phono3py and FourPhonon, phonon Boltzmann transport with three-phonon scattering and randomly sampled four-phonon processes, after a fit of force constants to given forces (15 atoms, 567 three-phonon q-points): 5.1 min on 16 vCPUs (AMD EPYC).", "Together these used 14 vCPU-hours."]}}